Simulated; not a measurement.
{"formula": "C14H15ClN2O2S", "space_group": "P-1", "property": "effective masses", "method": {"name": "r²SCAN+rVV10 without spin–orbit coupling or phonons, as the bare bands' conductivity masses, averaged over each edge's carriers at 300 K", "program": "The DFT code and BoltzTraP2 26.3.1"}, "notes": ["A carrier's mass is the harmonic mean over directions.", "The distance to the next band is the least at one k-point, among the states within 0.1 eV of the edge.", "A density-of-states mass gives the effective density of states at 300 K, and can lie under the conductivity mass where a band isn't parabolic.", "Values are capped at 50 mₑ. A heavier mass is only rough, and the interpolation's noise can make it far too light.", "Coordinates of k are in the reciprocal axes of the conventional cell.", "The remaining notes are on the crystal's structure and ground state.", "In a crystal of molecules, the gap in r²SCAN+rVV10 was typically 35 to 45% narrower than by G₀W₀ in our tests."], "values": {"electron_mass_mₑ": 6.4, "electron_masses_by_direction_mₑ": {"at 11° from [1−10]": 4.0, "at 4° from [110]": 4.9, "normal to the ab plane": "over 50"}, "electron_density_of_states_mass_mₑ": 5.6, "effective_density_of_conduction_states_at_300_K_per_cm3": 3.3e+20, "conduction_bottom_at": "Γ", "distance_to_the_next_conduction_band_eV": 0.04, "hole_mass_mₑ": 13, "hole_masses_by_direction_mₑ": {"at 9° from a": 7.7, "at 16° from the normal to the ac plane": 15, "at 19° from c": 33}, "hole_density_of_states_mass_mₑ": 7.4, "effective_density_of_valence_states_at_300_K_per_cm3": 5e+20, "valence_top_at": "zone-boundary point k = (0.5, 0.5, 0)", "distance_to_the_next_valence_band_eV": 0.07}, "structure": {"cell": {"a": 7.22, "b": 9.216, "c": 11.935, "alpha": 72.55, "beta": 88.58, "gamma": 69.84}, "sites": [["C", "2i", -0.0013, 0.2747, 0.3287], ["C", "2i", 0.0048, 0.8866, 0.1481], ["C", "2i", 0.1164, 0.9827, 0.1682], ["C", "2i", 0.1222, 0.1894, 0.2482], ["C", "2i", 0.1296, 0.7243, 0.1366], ["C", "2i", 0.1513, 0.6174, 0.3617], ["C", "2i", 0.1828, 0.3042, 0.9127], ["C", "2i", 0.1945, 0.0744, 0.8502], ["C", "2i", 0.2215, 0.5978, 0.2554], ["C", "2i", 0.2361, 0.4993, 0.4685], ["C", "2i", 0.34, 0.9268, 0.8295], ["C", "2i", 0.3792, 0.4565, 0.2578], ["C", "2i", 0.392, 0.3601, 0.4681], ["C", "2i", 0.4652, 0.3373, 0.3636], ["H", "2i", -0.0187, 0.1867, 0.4094], ["H", "2i", 0.0297, 0.7266, 0.3621], ["H", "2i", 0.0716, 0.348, 0.3529], ["H", "2i", 0.0833, 0.5782, 0.0385], ["H", "2i", 0.1475, 0.6452, 0.7152], ["H", "2i", 0.1389, 0.2744, 0.1656], ["H", "2i", 0.1825, 0.5148, 0.5511], ["H", "2i", 0.2511, 0.7367, 0.0823], ["H", "2i", 0.2696, 0.109, 0.2898], ["H", "2i", 0.2989, 0.8205, 0.867], ["H", "2i", 0.3437, 0.9467, 0.7346], ["H", "2i", 0.4281, 0.1508, 0.8661], ["H", "2i", 0.436, 0.4394, 0.176], ["H", "2i", 0.4116, 0.7717, 0.6344], ["H", "2i", 0.4877, 0.9035, 0.8661], ["O", "2i", 0.0192, 0.0924, 0.2213], ["O", "2i", 0.2878, 0.9608, 0.1433], ["N", "2i", 0.009, 0.6671, 0.0752], ["N", "2i", 0.2789, 0.18, 0.8688], ["S", "2i", 0.3078, 0.4078, 0.9525], ["Cl", "2i", 0.4972, 0.2114, 0.6012]], "relaxed_in": "r²SCAN+rVV10", "starting_structure": "a measured one from the Crystallography Open Database"}, "ground_state": {"method": "r²SCAN+rVV10", "program": "dft", "energy_above_hull_meV_per_atom": 210, "magnetic_order": "none"}, "notes_on_the_results": {"notes": ["Electrons, whose edge lies at Γ: 4.00 mₑ at 11° from [1−10], 4.91 at 4° from [110] and 75 normal to the ab plane, with a harmonic mean of 6.42. Their density-of-states mass, with all bands and valleys, is 5.59 mₑ. At the edge's own wavevector, the next band lies 0.19 eV higher. Among the states within 0.1 eV of the edge, that vertical distance falls to about 0.04 eV.", "The remaining notes are on the crystal's structure and ground state.", "Its volume ends 6% smaller than in the measured structure from which it began. The calculation leaves out thermal and zero-point expansion."], "on_the_method": {"known_error": "We have no test on crystals of molecules or on bands as narrow as its electrons' and holes', whose masses depend strongly on the functional, and whose real carriers often hop as small polarons."}}, "run_times": {"this_property": ["r²SCAN+rVV10 single point with band energies, 4 runs (70 atoms, 18 k-points): from 16 s (bands at 46 k-points) to 1.9 min (bands at 320 k-points) on 16 vCPUs, summing to 3.2 min.", "BoltzTraP2, band interpolation and Boltzmann transport (70 atoms, 7 bands, 280 irreducible k-points): 4 s on 4 vCPUs (AMD EPYC).", "Together these used 52 vCPU-minutes."]}}